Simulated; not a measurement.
{"formula": "BaLa4Ti4O15", "space_group": "P3c1", "property": "Bader charges", "method": {"name": "r²SCAN, with Bader's analysis of the density", "program": "our DFT code", "known_error": "In our tests on over 100 crystals, our DFT code's and VASP's mean charges of an element differed by 0.01 e in the median, and by about 0.3 e at most, in perchlorates, where our DFT code's match a calculation with all the electrons."}, "notes": ["Sites are numbered by element in the order of the structure's list, and are given only where an element's atoms differ by 0.05 e or more.", "A Bader charge is not an oxidation state: in a salt it's usually smaller, and in an alloy it also counts how the atoms share the space.", "Our own script averages the atoms' charges, and gives any maximum of the density on a bond between two like atoms of a non-metal or metalloid to those atoms.", "The remaining notes are on the crystal's structure and ground state.", "In a wide-gap oxide of Ti, V, Nb, Ta, Mo or W, the gap in r²SCAN is typically 0 to 15% below the measured edge of absorption, by our tests."], "structure": {"cell": {"a": 5.579, "c": 22.579}, "sites": [["Ba", "2a", 0, 0, 0.0006], ["La", "2a", 0, 0, 0.1833], ["La", "2b", "1/3", "2/3", 0.0716], ["La", "2b", "1/3", "2/3", 0.3979], ["La", "2c", "2/3", "1/3", 0.291], ["Ti", "2a", 0, 0, 0.3419], ["Ti", "2b", "1/3", "2/3", 0.2384], ["Ti", "2c", "2/3", "1/3", 0.1341], ["Ti", "2c", "2/3", "1/3", 0.4482], ["O", "6d", 0.0055, 0.4792, 0.4839], ["O", "6d", 0.11, 0.334, 0.2903], ["O", "6d", 0.3344, 0.0894, 0.0994], ["O", "6d", 0.336, 0.1177, 0.8852], ["O", "6d", 0.4406, 0.0026, 0.6957]], "relaxed_in": "r²SCAN", "starting_structure": "a calculated one from the Materials Project"}, "values": {"mean_charges_e": {"Ba": 1.58, "La": 2.17, "Ti": 2.3, "O": -1.3}, "charges_of_unlike_sites_e": {"O1": -1.26, "O2": -1.33, "O3": -1.26, "O4": -1.32, "O5": -1.31}, "mean_basin_volumes_Å3": {"Ba": 20.7, "La": 17.6, "Ti": 6.9, "O": 12.4}}, "ground_state": {"method": "r²SCAN", "program": "our DFT code", "energy_above_hull_meV_per_atom": 11, "magnetic_order": "none"}, "run_times": {"this_property": ["Our DFT code, r²SCAN single point with Bader charges (48 atoms, 98 k-points): 40 s on 16 vCPUs (AMD EPYC)."]}}